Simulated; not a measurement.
{"formula": "Y2BiO2", "space_group": "I4/mmm", "property": "a calculation that gave no result", "of": {"calculation": "a search for hops corrected by DFT", "settings": {"ion": "O", "by": "interstitial", "directions": 1}}, "method": {"name": "a search for hops corrected by DFT, for the crystal as relaxed in r²SCAN", "program": "UPET 0.3.1, and the DFT code"}, "structure": {"cell": {"a": 3.869, "c": 13.491}, "sites": [["Y", "4e", 0, 0, 0.3314], ["Bi", "2a", 0, 0, 0], ["O", "4d", 0, 0.5, 0.25]], "relaxed_in": "r²SCAN", "starting_structure": "a calculated one from the Materials Project"}, "ground_state": {"method": "r²SCAN", "program": "dft", "energy_above_hull_meV_per_atom": 0, "magnetic_order": "none"}, "notes_on_the_results": {"notes": ["No barrier is given for interstitial O, since DFT didn't settle the saddle in 10 steps from the learned potential's structure. The search ran in the learned potential PET-MAD, in a supercell of 45 atoms that repeats every 10.6 Å, with the crystal's lattice held. The interstitial is neutral, since the crystal is a metal. As the potential relaxes it in this supercell, without DFT, the interstitial can rest in several forms. The lowest turned up only along one of the paths, and is at (0.08, 0.08, 0.50), with 2 Y at 2.17 Å and 1 Bi at 2.55 Å. Form A, which is 0.21 eV higher, is at (0.26, 0.50, 0.00), with 2 Y at 2.29 Å and 2 Bi at 2.45 to 2.53 Å. Form B, which is 0.44 eV higher, is at (0.00, 0.50, 0.04), with 2 Y at 2.40 Å and 2 Bi at 2.45 Å. Form C, which is 0.92 eV higher, is at (0.00, 0.00, 0.12), with 1 Bi at 2.10 Å and 5 Y at 2.64 to 3.04 Å. In r²SCAN, the form that turned up along a path is the lowest, and form A is 0.16 eV higher and form B is 0.63 eV higher. Energies are counted from the interstitial's lowest form, and the potential's values, in the same supercell, are in brackets. Those, and the lengths of the hops, come from structures that the potential relaxed and DFT didn't. The interstitial's hops calculated in r²SCAN are one from form A to form A, of 1.84 Å along a, with its saddle at 0.44 eV (0.25); one from form A to form B, of 1.18 Å, at 0.67 eV (0.49). DFT's steps broke off before they had settled the saddle at 0.44 eV, so that energy is only the last step's, and is no result. The potential's own energies, on structures that it relaxed and DFT didn't, give 0.49 eV in this supercell. Taken as they stand, DFT's give a path along a, or along a like direction in a separate row at 0.67 eV. That figure comes from a run that broke down, so it is no result. The potential's own figures are also in doubt, since the interstitial's forms shift against each other by 0.21 eV between supercells of 45 and 270 atoms. Within one search, any second potential only recalculates the energies, with no atom moved, and its figures aren't given here."]}, "run_times": {"this_calculation": ["The learned potential PET-MAD, relaxations and nudged elastic bands for an interstitial's hops (46 atoms, at least 26 paths, minima and saddles relaxed again with 271 atoms): 30 min on 16 vCPUs (Intel Xeon).", "The learned potential PET-MAD, finite-difference Hessian to precondition DFT's steps, 5 runs (46 atoms): 27 to 32 s each on 4 vCPUs (Intel Xeon), summing to 2.4 min.", "r²SCAN single point, 24 runs (46 atoms, 75 k-points): 46 s to 1.8 min each on 16 vCPUs (AMD EPYC), summing to 26 min.", "Together these used 15 vCPU-hours."]}}